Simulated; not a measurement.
{"material": "amorphous SiO₂/largely crystalline HfO₂ with an oxide layer of 75% P and 25% Po", "family": "dipole layers between amorphous silica and largely crystalline hafnia", "design": {"dopant": "P", "codopant": "Po", "share": 25}, "added_cations_1e14_per_cm2": {"P": 5.44, "Po": 1.81}, "method": "Learned potentials made this structure. NEP89 quenched the two films, and PET-MAD relaxed them, and then, with every mass set to 25 u, melted the middle of the stack at 5000 K, held it at 3200 K for 4.5 ps, cooled it to 1400 K in 9 ps and then to 100 K, and relaxed it. r²SCAN at 500 eV (PAW, Γ point, dipole correction) then relaxed it for up to 12 steps, towards 0.12 eV/Å. Atoms tagged 0 stayed where the potentials put them, and those tagged 2 moved as one body. The undoped stacks' and crystalline oxides' values were calculated beforehand in the DFT code, with the same PAW files. A threshold shift is the vacuum step of a blank, which is the same stack with a layer of HfO₂, less this stack's. In trials with P alone, no chain of bonds joined the silica to the hafnia in 3 of 16 cells. The shift of such a cell is that of two separate faces with the oxide between them, and not of a bonded gate stack.", "check_against_measurements": "This method missed its check: for six elements, differences between mean shifts were 0.32 V off, where 0.25 was allowed and predicting no change gives 0.44. That supports a large change's direction, and not its size. The other quantities are unchecked. No measured shift was compared for P. No measured shift was compared for Po.", "limits": "There is no silicon channel, gate metal or fixed charge, and the layer was put at the interface by hand. The potentials have no explicit long-range electrostatics. PET-MAD's energies favour large dipoles more than r²SCAN's do, so it probably exaggerates differences between layers. The slab's free faces can set its gap. The melt's height is fixed by an assumed volume for each oxide, which the added thickness mostly repeats.", "note": "This is one small glass. Its step scatters from glass to glass by 0.6 to 1.2 V, depending on the layer, so only the mean of many is a prediction. A state's shares are as the DFT code divides it among the atoms, and another division would give other shares.", "zero_of_the_shifts": "The blank only adds HfO₂ to HfO₂, which should shift nothing, yet its vacuum step lies 0.26 ± 0.05 V from that of the stack with no layer, for an unknown cause. So the zero of these shifts is unsure by about that much, and those from the blank were mostly more negative than the measured ones.", "threshold_shift_of_all_cells_V": {"mean": -1.216, "standard_error": 0.086, "cells": 121, "mean_from_the_stack_with_no_layer": -0.967}, "r2SCAN": {"vacuum_step_hafnia_less_silica_eV": 0.709, "slab_gap_eV": 1.545, "highest_filled_state_shares": {"O": 0.95, "Si": 0.0, "Hf": 0.05, "P": 0.0, "Po": 0.0}, "lowest_empty_state_shares": {"O": 0.46, "Si": 0.03, "Hf": 0.0, "P": 0.02, "Po": 0.49}, "threshold_shift_V": -1.163, "largest_force_left_eV_per_angstrom": 0.106, "dopants": {"P": {"effective_coordination_number": 3.88, "oxygen_bond_angstrom": 1.534, "share_of_its_oxygens_on_Si": 0.22, "share_of_its_oxygens_on_Hf": 0.52}, "Po": {"effective_coordination_number": 4.36, "oxygen_bond_angstrom": 2.145, "share_of_its_oxygens_on_Si": 0.5, "share_of_its_oxygens_on_Hf": 0.2}}, "Si_O_Si_bridges": 40, "oxygens_on_one_Si": 16, "O_O_bonds": 0}, "structure_from_the_learned_potentials": {"cell_angstrom": [10.5, 10.5, 31.0], "elements": "O O Si Si Si O O O Si O O Si O O Si O Si O Si Si O O O O O Si O Si O O O O Si O Si Si O O Si O O O O Si O O O O O O Si O O Si O O O O O O Si O Si O Si Si O O O Si Si O O O O O O O Hf O O Hf O Hf O Hf Hf O Hf O Hf Hf O O Hf O O O Hf O O O O O O Hf O O Hf O O Hf O O Hf O Hf O Hf O Hf Hf Hf O Hf O Hf O O O Hf O O O O O O O O O Hf O O Hf O O O O O O P Po P O O P O P Po O O P P O O O O O O O O", "tags": "111000111001100110111010000111100000001000100111101011110011111010111000221111211121221112211211222122211221112111112111122122111212121122111112111111111111111111111111111", "positions_angstrom": [[9.127, 0.433, 11.227], [4.154, 6.142, 16.58], [0.984, 6.359, 11.258], [5.177, 0.056, 7.159], [10.236, 8.836, 7.545], [8.065, 0.122, 8.858], [5.292, 8.449, 17.024], [5.789, 2.467, 15.301], [8.69, 9.014, 17.086], [1.141, 4.42, 7.938], [4.697, 5.555, 5.978], [1.02, 3.236, 11.67], [3.708, 9.814, 15.751], [2.021, 5.082, 5.574], [1.091, 3.98, 6.372], [2.148, 7.397, 11.714], [3.642, 8.036, 11.862], [6.965, 6.523, 7.122], [8.992, 9.924, 9.962], [4.54, 4.134, 9.442], [1.029, 6.321, 9.633], [5.476, 10.496, 8.722], [8.131, 6.628, 9.562], [4.266, 1.364, 6.76], [8.49, 2.088, 7.129], [3.159, 6.142, 6.104], [2.283, 10.496, 5.788], [4.89, 10.302, 10.241], [9.854, 3.061, 11.674], [1.603, 2.63, 10.287], [4.276, 8.831, 10.572], [9.384, 10.019, 6.749], [2.674, 8.983, 6.302], [4.204, 9.258, 6.879], [2.622, 1.268, 6.772], [8.585, 3.684, 6.785], [8.774, 4.814, 7.966], [2.877, 6.382, 7.691], [2.79, 1.78, 9.6], [6.706, 0.15, 6.552], [2.934, 7.616, 5.42], [1.292, 8.655, 7.134], [2.535, 7.613, 14.91], [8.154, 0.487, 7.28], [1.854, 2.555, 6.194], [8.195, 8.76, 10.859], [3.916, 2.746, 8.959], [10.136, 8.478, 17.538], [1.241, 4.83, 11.771], [9.471, 7.399, 7.352], [6.005, 6.454, 12.979], [7.084, 4.106, 6.194], [8.606, 1.645, 13.482], [2.79, 9.154, 14.504], [6.167, 0.213, 11.196], [3.243, 5.028, 9.769], [10.009, 3.853, 5.939], [5.543, 4.683, 8.342], [4.699, 6.845, 12.109], [9.963, 6.874, 11.562], [8.46, 7.137, 11.04], [5.928, 4.848, 13.21], [2.719, 6.201, 15.673], [2.164, 1.002, 8.332], [5.904, 3.624, 12.219], [2.068, 5.464, 8.754], [5.798, 0.362, 13.962], [3.625, 0.787, 10.56], [5.357, 3.971, 10.791], [8.352, 6.4, 7.984], [6.032, 5.204, 6.868], [10.206, 9.215, 9.125], [9.404, 3.336, 23.935], [1.898, 10.196, 23.316], [9.528, 1.314, 21.731], [2.226, 7.412, 19.768], [8.812, 4.161, 13.687], [0.03, 3.387, 20.224], [3.34, 8.596, 23.765], [4.488, 10.386, 18.233], [6.231, 4.816, 15.959], [8.899, 2.047, 19.94], [9.982, 8.68, 25.58], [6.029, 3.774, 22.718], [1.928, 1.601, 25.241], [3.109, 1.56, 23.578], [1.553, 1.656, 14.648], [8.188, 3.792, 19.186], [6.404, 6.959, 16.33], [4.157, 3.378, 23.731], [8.715, 1.417, 23.731], [0.653, 10.427, 21.642], [2.986, 8.318, 21.859], [6.839, 4.752, 24.476], [5.925, 10.375, 22.658], [10.192, 5.419, 21.982], [9.794, 7.03, 23.694], [7.241, 7.743, 25.506], [5.966, 6.616, 24.555], [0.112, 8.577, 21.428], [9.909, 10.171, 23.44], [1.533, 3.552, 23.442], [2.009, 8.648, 25.395], [6.737, 1.883, 23.012], [9.2, 4.873, 16.02], [0.655, 6.922, 25.155], [1.752, 6.812, 23.456], [2.206, 1.704, 21.798], [8.987, 5.264, 20.382], [5.474, 3.8, 18.39], [1.921, 5.027, 25.464], [6.349, 9.933, 19.584], [0.046, 6.242, 19.534], [1.558, 10.176, 14.366], [7.722, 4.241, 17.262], [2.834, 8.667, 17.785], [8.748, 5.24, 23.696], [7.954, 8.158, 15.956], [1.766, 3.517, 21.086], [7.821, 4.338, 21.974], [1.144, 6.896, 21.43], [3.052, 5.172, 23.756], [0.54, 3.384, 25.136], [7.668, 6.661, 20.424], [8.411, 8.539, 24.101], [9.924, 1.419, 25.423], [6.027, 7.108, 21.298], [1.709, 10.323, 20.008], [7.155, 1.19, 19.964], [7.408, 10.333, 24.099], [3.308, 9.183, 20.028], [9.945, 5.21, 25.476], [5.007, 5.632, 20.04], [5.425, 8.388, 23.318], [7.445, 6.932, 23.085], [5.107, 5.695, 22.722], [3.97, 6.763, 24.816], [4.336, 0.02, 24.003], [6.035, 7.201, 14.36], [5.158, 8.229, 19.858], [1.036, 7.295, 18.167], [7.012, 9.212, 21.399], [4.68, 0.018, 21.061], [0.716, 10.269, 25.029], [5.271, 3.303, 20.899], [2.508, 5.233, 21.738], [7.709, 9.314, 18.327], [3.6, 9.097, 13.096], [1.575, 2.272, 12.796], [0.367, 3.366, 14.855], [9.665, 1.217, 17.024], [7.58, 10.373, 12.617], [10.05, 4.651, 14.775], [5.028, 2.43, 12.862], [7.543, 6.095, 17.736], [4.078, 9.329, 17.182], [0.561, 1.355, 16.428], [5.063, 1.666, 14.243], [4.403, 4.019, 16.348], [3.02, 4.824, 14.835], [7.438, 3.116, 11.899], [4.736, 4.175, 19.742], [8.737, 2.975, 12.72], [3.581, 1.652, 14.684], [7.368, 6.685, 12.106], [0.194, 5.84, 14.211], [1.557, 6.032, 16.774], [9.814, 0.953, 18.54], [8.724, 2.393, 16.845], [8.994, 10.49, 16.347], [3.23, 3.78, 19.581]]}, "structure_after_r2SCAN": {"cell_angstrom": [10.5, 10.5, 31.0], "elements": "O O Si Si Si O O O Si O O Si O O Si O Si O Si Si O O O O O Si O Si O O O O Si O Si Si O O Si O O O O Si O O O O O O Si O O Si O O O O O O Si O Si O Si Si O O O Si Si O O O O O O O Hf O O Hf O Hf O Hf Hf O Hf O Hf Hf O O Hf O O O Hf O O O O O O Hf O O Hf O O Hf O O Hf O Hf O Hf O Hf Hf Hf O Hf O Hf O O O Hf O O O O O O O O O Hf O O Hf O O O O O O P Po P O O P O P Po O O P P O O O O O O O O", "tags": "111000111001100110111010000111100000001000100111101011110011111010111000221111211121221112211211222122211221112111112111122122111212121122111112111111111111111111111111111", "positions_angstrom": [[9.145, 0.484, 11.209], [4.641, 6.306, 16.808], [1.082, 6.375, 11.307], [5.177, 0.056, 7.159], [10.236, 8.836, 7.545], [8.065, 0.122, 8.858], [5.757, 8.638, 17.075], [6.111, 2.622, 15.365], [9.189, 9.268, 17.203], [1.141, 4.42, 7.938], [4.697, 5.555, 5.978], [1.184, 3.236, 11.737], [4.131, 9.985, 15.846], [2.021, 5.082, 5.574], [1.091, 3.98, 6.372], [2.25, 7.418, 11.771], [3.73, 8.088, 11.976], [6.965, 6.523, 7.122], [9.007, 9.942, 9.972], [4.568, 4.126, 9.47], [1.094, 6.349, 9.67], [5.476, 10.496, 8.722], [8.182, 6.642, 9.559], [4.266, 1.364, 6.76], [8.49, 2.088, 7.129], [3.159, 6.142, 6.104], [2.283, 10.496, 5.788], [4.94, 10.295, 10.27], [10.028, 3.033, 11.796], [1.654, 2.607, 10.314], [4.355, 8.822, 10.638], [9.384, 10.019, 6.749], [2.674, 8.983, 6.302], [4.204, 9.258, 6.879], [2.622, 1.268, 6.772], [8.585, 3.684, 6.785], [8.774, 4.814, 7.966], [2.877, 6.382, 7.691], [2.826, 1.756, 9.614], [6.706, 0.15, 6.552], [2.934, 7.616, 5.42], [1.292, 8.655, 7.134], [2.961, 7.736, 15.142], [8.154, 0.487, 7.28], [1.854, 2.555, 6.194], [8.279, 8.762, 10.883], [3.986, 2.709, 9.006], [10.608, 8.666, 17.659], [1.372, 4.837, 11.77], [9.471, 7.399, 7.352], [6.166, 6.53, 13.081], [7.084, 4.106, 6.194], [8.473, 1.793, 13.418], [3.122, 9.283, 14.7], [6.214, 0.203, 11.236], [3.249, 4.994, 9.742], [10.009, 3.853, 5.939], [5.543, 4.683, 8.342], [4.808, 6.942, 12.309], [10.042, 6.867, 11.57], [8.546, 7.146, 11.037], [6.0, 4.929, 13.306], [3.171, 6.349, 15.971], [2.164, 1.002, 8.332], [6.059, 3.773, 12.231], [2.068, 5.464, 8.754], [6.026, 0.453, 14.075], [3.648, 0.75, 10.567], [5.37, 4.053, 10.842], [8.352, 6.4, 7.984], [6.032, 5.204, 6.868], [10.206, 9.215, 9.125], [10.071, 3.685, 24.156], [2.565, 10.546, 23.537], [10.164, 1.652, 21.917], [2.815, 7.745, 19.988], [8.967, 4.256, 13.744], [0.628, 3.727, 20.409], [4.008, 8.946, 23.986], [5.05, 10.64, 18.279], [6.702, 4.959, 16.109], [9.543, 2.356, 20.125], [10.649, 9.029, 25.8], [6.691, 4.11, 22.967], [2.596, 1.951, 25.462], [3.776, 1.909, 23.799], [1.891, 1.803, 14.746], [8.791, 4.126, 19.401], [6.907, 7.187, 16.406], [4.825, 3.728, 23.952], [9.382, 1.766, 23.951], [1.32, 10.786, 21.87], [3.656, 8.654, 22.074], [7.506, 5.102, 24.696], [6.585, 10.713, 22.884], [10.898, 5.692, 22.217], [10.462, 7.379, 23.915], [7.908, 8.092, 25.727], [6.633, 6.966, 24.775], [0.772, 8.932, 21.668], [10.576, 10.52, 23.661], [2.2, 3.901, 23.662], [2.676, 8.997, 25.616], [7.392, 2.218, 23.208], [9.532, 5.003, 16.055], [1.322, 7.272, 25.376], [2.419, 7.161, 23.677], [2.813, 2.07, 22.033], [9.624, 5.545, 20.638], [6.035, 4.121, 18.594], [2.588, 5.376, 25.685], [6.963, 10.266, 19.798], [0.622, 6.601, 19.79], [1.88, 10.314, 14.615], [8.171, 4.48, 17.529], [3.35, 8.919, 17.933], [9.415, 5.589, 23.917], [8.409, 8.457, 16.044], [2.312, 3.896, 21.4], [8.491, 4.662, 22.211], [1.776, 7.243, 21.679], [3.719, 5.522, 23.976], [1.208, 3.734, 25.356], [8.279, 6.932, 20.602], [9.078, 8.889, 24.322], [10.591, 1.769, 25.644], [6.677, 7.437, 21.508], [2.364, 10.645, 20.224], [7.794, 1.524, 20.115], [8.075, 10.682, 24.32], [3.934, 9.471, 20.245], [10.612, 5.56, 25.697], [5.595, 5.974, 20.234], [6.092, 8.737, 23.538], [8.11, 7.286, 23.289], [5.782, 6.041, 22.935], [4.637, 7.112, 25.037], [5.003, 0.37, 24.224], [6.422, 7.318, 14.418], [5.79, 8.556, 20.038], [1.575, 7.624, 18.412], [7.661, 9.548, 21.576], [5.346, 0.345, 21.245], [1.383, 10.619, 25.25], [5.923, 3.67, 21.125], [3.167, 5.587, 21.957], [8.21, 9.604, 18.428], [3.72, 9.187, 13.177], [1.863, 2.316, 12.832], [0.554, 3.422, 14.77], [10.21, 1.471, 17.256], [7.645, 10.454, 12.649], [10.287, 4.741, 14.771], [5.399, 2.463, 12.895], [8.024, 6.364, 17.822], [4.582, 9.56, 17.297], [1.086, 1.715, 16.621], [5.373, 1.816, 14.338], [4.9, 4.215, 16.616], [3.412, 4.931, 15.18], [7.63, 3.47, 11.81], [5.317, 4.514, 19.991], [8.826, 3.126, 12.73], [3.89, 1.83, 14.736], [7.444, 6.66, 12.074], [0.428, 5.901, 14.147], [2.019, 6.254, 17.082], [10.433, 1.177, 18.752], [9.21, 2.614, 17.152], [9.594, 10.754, 16.512], [3.828, 4.096, 19.84]]}, "run_times": ["melt and quench of 2 cells with the learned potential PET-MAD, 64 runs (171 atoms): 2,550 to 6,141 s each on 4 vCPUs (AMD EPYC, Intel Xeon).", "r²SCAN relaxation, 126 runs (171 atoms): 370 to 3,231 s each on 16 vCPUs (AMD EPYC, Intel Xeon).", "HSE06 single point, 4 runs (171 atoms): 713 to 1,000 s each on 16 vCPUs (AMD EPYC)."]}